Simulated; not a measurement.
{"formula": "NiRh3B2", "space_group": "C2/m", "property": "orbital make-up of the electronic states", "method": {"name": "r²SCAN, with Löwdin's projections of the states", "program": "our DFT code", "known_error": "In our tests on 61 crystals, our DFT code and VASP agreed within 0.05 eV on a centre and 1 point on a share nine times in ten, but another choice of orbitals often changes a share by 10 to 60% of itself, and typically moves a centre by 0.1 eV, or by 0.3 for an early metal's d and 0.7 for a metal's p."}, "notes": ["Our DFT code projects the states on free atoms' orbitals, made orthogonal by Löwdin's method, and our own script averages over energy, so counts and shares are approximate.", "A shell's centre is the mean energy of the middle 80% of its filled states, over all its element's atoms, and its marks are the means around their 10% and 90% points. Its count includes its share of the bonds, so a formally empty shell has one too.", "Energies are from the Fermi level, and states are counted down to −12 eV, or −17 for B 2p. A shell may have gaps between its marks, so its centre is a mean and needn't be a level. Weight in a distant band can pull a mark far out, and the centre too.", "Densities of states are of both spins, and are converged to about 5%, except beside narrow peaks and in dips. Those at the Fermi level are averaged over about 0.1 eV, so beside a steep edge they take in its tail.", "The rest of the states lies in shells that aren't named, such as most elements' outer s, or in no orbital, as between the atoms. Most metals' empty p shells aren't projected on, so their neighbours' counts and shares take in part of that weight."], "structure": {"cell": {"a": 11.962, "b": 3.265, "c": 7.518, "beta": 112.85}, "sites": [["Ni", "4i", 0.0606, 0, 0.1657], ["Rh", "4i", 0.1681, 0, 0.5316], ["Rh", "4i", 0.3084, 0, 0.9184], ["Rh", "4i", 0.452, 0, 0.3017], ["B", "4i", 0.1223, 0, 0.8856], ["B", "4i", 0.361, 0, 0.6633]], "relaxed_in": "r²SCAN", "starting_structure": "a calculated one from the Alexandria database"}, "values": {"filled_shells": {"Ni 3d": {"electrons_per_atom": 8.8, "centre_eV": -2.11, "lower_mark_eV": -4.5, "upper_mark_eV": -0.8}, "Rh 4d": {"electrons_per_atom": 8.2, "centre_eV": -2.89, "lower_mark_eV": -5.8, "upper_mark_eV": -0.7}, "B 2p": {"electrons_per_atom": 2.4, "centre_eV": -4.5, "lower_mark_eV": -6.2, "upper_mark_eV": -1.7}}, "states_at_the_fermi_level_per_eV_per_atom": 0.57, "mean_states_per_eV_per_atom_in_ranges_from_the_fermi_level": {"−1.5 to 0 eV": 1.3, "−0.3 to 0 eV": 0.67, "0 to 0.3 eV": 0.47, "0 to 1.5 eV": 0.36}, "shares_at_the_fermi_level_percent": {"Rh 4d": 64, "Ni 3d": 20, "B 2p": 9, "the rest": 8}, "states_at_the_fermi_level_per_eV_per_atom_of_its_element": {"Ni 3d": 0.69, "Rh 4d": 0.73, "B 2p": 0.15}}, "ground_state": {"method": "r²SCAN", "program": "our DFT code", "energy_above_hull_meV_per_atom": 13, "magnetic_order": "none"}, "notes_on_the_results": {"notes": ["Within 1.5 eV of the Fermi level the density of states, per eV and atom and averaged over about 0.1 eV, is highest (2.06) at −1.05 eV. It stays above half of that from −1.83 to −0.58 eV, which reaches beyond those 1.5 eV. Within 1.5 eV of the Fermi level it is lowest (0.24) at the upper end of that range."]}, "run_times": {"this_property": ["Our DFT code, r²SCAN single point with density of states (12 atoms, 605 k-points, 4,410-point k-mesh for the density of states): 82 s on 16 vCPUs (AMD EPYC)."]}}